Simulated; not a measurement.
{"material": "amorphous SiO₂/largely crystalline HfO₂ with an oxide layer of 50% Al and 50% Ba", "family": "dipole layers between amorphous silica and largely crystalline hafnia", "design": {"dopant": "Ba", "codopant": "Al", "share": 50}, "added_cations_1e14_per_cm2": {"Al": 3.63, "Ba": 3.63}, "method": "Learned potentials made this structure. NEP89 quenched the two films, and PET-MAD relaxed them, and then, with every mass set to 25 u, melted the middle of the stack at 5000 K, held it at 3200 K for 4.5 ps, cooled it to 1400 K in 9 ps and then to 100 K, and relaxed it. r²SCAN at 500 eV (PAW, Γ point, dipole correction) then relaxed it for up to 12 steps, towards 0.12 eV/Å. Atoms tagged 0 stayed where the potentials put them, and those tagged 2 moved as one body. The undoped stacks' and crystalline oxides' values were calculated beforehand in the DFT code, with the same PAW files. A threshold shift is the vacuum step of a blank, which is the same stack with a layer of HfO₂, less this stack's.", "check_against_measurements": "This method missed its check: for six elements, differences between mean shifts were 0.32 V off, where 0.25 was allowed and predicting no change gives 0.44. That supports a large change's direction, and not its size. The other quantities are unchecked. Measured with Al alone, in other stacks: +40 mV for each 10¹⁴/cm² (Suarez-Segovia et al., IEEE Electron Device Letters), and +0.12 V for 0.56 nm of its oxide (Zheng et al., IEEE Transactions on Electron Devices, 2022). No measured shift was compared for Ba.", "limits": "There is no silicon channel, gate metal or fixed charge, and the layer was put at the interface by hand. The potentials have no explicit long-range electrostatics. PET-MAD's energies favour large dipoles more than r²SCAN's do, so it probably exaggerates differences between layers. The slab's free faces can set its gap. The melt's height is fixed by an assumed volume for each oxide, which the added thickness mostly repeats.", "note": "This is one small glass. Its step scatters from glass to glass by 0.6 to 1.2 V, depending on the layer, so only the mean of many is a prediction. A state's shares are as the DFT code divides it among the atoms, and another division would give other shares.", "zero_of_the_shifts": "The blank only adds HfO₂ to HfO₂, which should shift nothing, yet its vacuum step lies 0.26 ± 0.05 V from that of the stack with no layer, for an unknown cause. So the zero of these shifts is unsure by about that much, and those from the blank were mostly more negative than the measured ones.", "threshold_shift_of_all_cells_V": {"mean": -0.695, "standard_error": 0.081, "cells": 128, "mean_from_the_stack_with_no_layer": -0.43}, "r2SCAN": {"vacuum_step_hafnia_less_silica_eV": 0.577, "slab_gap_eV": 3.121, "highest_filled_state_shares": {"O": 0.94, "Si": 0.0, "Hf": 0.05, "Ba": 0.01, "Al": 0.0}, "lowest_empty_state_shares": {"O": 0.65, "Si": 0.32, "Hf": 0.0, "Ba": 0.03, "Al": 0.0}, "threshold_shift_V": -1.995, "largest_force_left_eV_per_angstrom": 0.1, "dopants": {"Al": {"effective_coordination_number": 4.09, "oxygen_bond_angstrom": 1.773, "share_of_its_oxygens_on_Si": 0.46, "share_of_its_oxygens_on_Hf": 0.38}, "Ba": {"effective_coordination_number": 6.25, "oxygen_bond_angstrom": 2.778, "share_of_its_oxygens_on_Si": 0.61, "share_of_its_oxygens_on_Hf": 0.35}}, "Si_O_Si_bridges": 42, "oxygens_on_one_Si": 13, "O_O_bonds": 0}, "structure_from_the_learned_potentials": {"cell_angstrom": [10.5, 10.5, 29.0], "elements": "O O O O O O Si O O O O O Si Si O O Si O O Si O O Si Si O O O Si O Si Si O O O O O Si O O O Si O O Si Si Si O Si Si Si Si Si O O Si Si O O O O O Si O O Si O O O O O O O Hf O Hf Hf O Hf Hf Hf O Hf O O O O O O O Hf Hf O Hf Hf O O O O Hf O O O Hf O O O O Hf O O O O O Hf O O O Hf Hf Hf O Hf O O O Hf Hf O O O O O O O O O O Hf Hf O O O Hf O Ba O O Al Ba O Al Ba O O O O O Al Ba O O Al", "tags": "110111010000111101000011111101010110011010100010111110011111100110000001211121212222122121212111212211212112111221112111122221221122122221211122111111111111111111", "positions_angstrom": [[6.282, 2.505, 11.584], [5.277, 4.452, 16.558], [5.738, 10.232, 6.256], [7.776, 3.526, 15.784], [2.074, 5.712, 11.423], [4.373, 1.143, 10.677], [6.43, 6.566, 7.484], [10.111, 5.851, 11.04], [1.25, 0.537, 7.369], [0.655, 1.933, 5.249], [3.642, 8.702, 6.694], [6.142, 5.999, 9.006], [3.274, 2.854, 13.895], [5.108, 6.762, 9.997], [10.059, 1.41, 9.094], [2.14, 9.983, 13.295], [0.728, 7.141, 7.885], [2.196, 1.844, 9.47], [9.621, 7.134, 5.338], [8.644, 1.46, 8.223], [10.139, 5.967, 7.643], [3.02, 0.403, 5.576], [3.472, 5.653, 12.323], [8.885, 10.307, 12.069], [6.692, 7.974, 13.265], [7.658, 6.287, 11.685], [5.835, 10.448, 12.52], [8.866, 5.246, 11.9], [0.461, 9.756, 5.143], [4.229, 3.221, 16.839], [0.999, 1.764, 8.406], [4.578, 5.714, 11.099], [2.16, 6.698, 7.233], [1.011, 7.321, 9.449], [3.345, 3.12, 15.469], [4.944, 6.432, 6.77], [1.363, 0.512, 5.752], [7.657, 2.34, 9.182], [8.31, 8.955, 11.351], [7.773, 0.113, 7.997], [3.306, 0.582, 9.645], [8.379, 9.39, 5.827], [8.535, 1.254, 11.406], [7.14, 9.61, 6.884], [4.124, 10.233, 6.633], [3.674, 7.267, 7.405], [5.529, 1.966, 16.604], [10.28, 2.947, 6.233], [0.942, 6.755, 10.948], [7.151, 7.843, 11.745], [1.479, 9.614, 11.882], [7.168, 2.313, 16.584], [8.153, 1.0, 16.359], [0.056, 8.493, 7.29], [9.87, 8.713, 5.837], [5.232, 1.326, 12.052], [0.018, 10.393, 11.845], [1.087, 8.046, 11.889], [3.273, 4.106, 12.872], [5.922, 7.978, 10.693], [8.531, 3.848, 11.069], [9.252, 5.818, 6.286], [8.962, 2.128, 6.771], [3.814, 6.612, 13.506], [7.678, 2.497, 10.798], [9.746, 4.379, 5.642], [3.961, 7.389, 9.0], [6.796, 8.162, 7.547], [7.65, 5.815, 6.692], [4.055, 0.388, 8.127], [0.745, 3.134, 7.549], [2.375, 10.0, 10.505], [5.246, 6.749, 22.326], [8.775, 4.356, 20.121], [5.15, 0.537, 18.503], [8.804, 5.92, 18.689], [5.246, 2.865, 23.8], [6.993, 8.506, 19.761], [3.496, 4.161, 23.43], [1.682, 0.476, 18.17], [1.746, 2.865, 23.802], [6.997, 9.412, 23.427], [10.496, 0.382, 22.041], [6.996, 2.911, 21.845], [3.353, 7.048, 18.178], [5.248, 8.117, 23.798], [5.246, 0.057, 23.852], [1.795, 1.765, 20.068], [3.494, 2.91, 21.845], [1.611, 5.811, 18.18], [3.496, 9.411, 23.427], [5.668, 7.148, 16.669], [6.994, 4.161, 23.43], [10.478, 3.185, 19.695], [5.232, 9.598, 19.993], [1.686, 4.345, 19.832], [3.496, 0.383, 22.038], [6.866, 9.967, 18.074], [8.744, 6.747, 22.328], [10.5, 8.161, 21.841], [3.565, 2.036, 17.982], [8.725, 9.616, 19.943], [10.496, 9.409, 23.429], [0.013, 1.892, 18.097], [3.497, 5.634, 22.041], [5.804, 9.513, 15.473], [5.246, 1.791, 20.102], [1.746, 6.747, 22.325], [10.493, 7.126, 18.29], [7.336, 2.258, 18.248], [1.765, 9.591, 19.762], [8.746, 8.116, 23.799], [8.746, 0.058, 23.857], [6.944, 3.48, 19.823], [8.853, 1.751, 20.191], [7.029, 5.022, 18.421], [10.497, 2.909, 21.848], [8.815, 0.582, 18.509], [0.045, 8.494, 19.731], [3.36, 3.222, 19.743], [3.385, 4.387, 17.929], [5.247, 1.498, 22.327], [3.497, 8.16, 21.843], [1.746, 5.307, 23.853], [5.246, 5.307, 23.854], [5.111, 5.814, 18.139], [1.746, 1.497, 22.329], [8.747, 2.866, 23.802], [8.742, 7.077, 20.3], [5.096, 4.335, 19.835], [8.742, 5.307, 23.856], [6.995, 5.633, 22.04], [1.752, 7.103, 20.22], [7.0, 8.162, 21.842], [1.746, 8.115, 23.796], [6.998, 0.385, 22.04], [1.747, 0.056, 23.855], [3.477, 8.395, 19.709], [10.495, 4.161, 23.431], [3.582, 9.876, 18.136], [5.329, 7.057, 20.0], [7.632, 7.569, 18.1], [8.748, 1.498, 22.331], [10.494, 5.633, 22.042], [10.455, 3.717, 15.645], [10.43, 9.9, 18.099], [8.379, 8.813, 15.782], [6.485, 9.587, 13.905], [3.302, 8.097, 15.604], [10.289, 0.737, 14.696], [8.929, 10.348, 15.233], [0.592, 2.954, 11.677], [8.201, 10.276, 13.559], [1.541, 5.773, 16.285], [10.281, 4.578, 18.106], [1.811, 2.159, 13.755], [2.023, 0.227, 16.182], [1.473, 0.557, 14.576], [6.59, 5.594, 14.695], [9.294, 4.811, 13.356], [4.428, 1.895, 13.331], [6.87, 8.58, 16.669]]}, "structure_after_r2SCAN": {"cell_angstrom": [10.5, 10.5, 29.0], "elements": "O O O O O O Si O O O O O Si Si O O Si O O Si O O Si Si O O O Si O Si Si O O O O O Si O O O Si O O Si Si Si O Si Si Si Si Si O O Si Si O O O O O Si O O Si O O O O O O O Hf O Hf Hf O Hf Hf Hf O Hf O O O O O O O Hf Hf O Hf Hf O O O O Hf O O O Hf O O O O Hf O O O O O Hf O O O Hf Hf Hf O Hf O O O Hf Hf O O O O O O O O O O Hf Hf O O O Hf O Ba O O Al Ba O Al Ba O O O O O Al Ba O O Al", "tags": "110111010000111101000011111101010110011010100010111110011111100110000001211121212222122121212111212211212112111221112111122221221122122221211122111111111111111111", "positions_angstrom": [[6.33, 2.792, 11.417], [5.687, 4.898, 16.44], [5.738, 10.232, 6.256], [8.166, 3.971, 15.583], [2.284, 6.093, 11.418], [4.401, 1.36, 10.609], [6.43, 6.566, 7.484], [10.322, 5.964, 10.89], [1.25, 0.537, 7.369], [0.655, 1.933, 5.249], [3.642, 8.702, 6.694], [6.142, 5.999, 9.006], [3.508, 3.19, 13.847], [5.199, 6.9, 9.971], [10.057, 1.382, 9.066], [2.262, 10.248, 13.191], [0.728, 7.141, 7.885], [2.206, 1.901, 9.438], [9.621, 7.134, 5.338], [8.644, 1.46, 8.223], [10.139, 5.967, 7.643], [3.02, 0.403, 5.576], [3.641, 5.977, 12.345], [9.007, 10.646, 11.925], [6.834, 8.333, 13.091], [7.913, 6.667, 11.549], [5.989, 10.746, 12.361], [8.997, 5.488, 11.698], [0.461, 9.756, 5.143], [4.616, 3.696, 16.716], [0.999, 1.764, 8.406], [4.788, 5.932, 11.17], [2.16, 6.698, 7.233], [1.096, 7.499, 9.393], [3.688, 3.561, 15.38], [4.944, 6.432, 6.77], [1.363, 0.512, 5.752], [7.67, 2.427, 9.088], [8.38, 9.347, 11.152], [7.773, 0.113, 7.997], [3.352, 0.686, 9.625], [8.379, 9.39, 5.827], [8.674, 1.644, 11.359], [7.14, 9.61, 6.884], [4.124, 10.233, 6.633], [3.674, 7.267, 7.405], [5.92, 2.431, 16.444], [10.28, 2.947, 6.233], [1.065, 6.989, 10.913], [7.286, 8.178, 11.573], [1.539, 9.827, 11.829], [7.552, 2.782, 16.417], [8.519, 1.453, 16.198], [0.056, 8.493, 7.29], [9.87, 8.713, 5.837], [5.325, 1.603, 11.928], [0.136, 10.696, 11.699], [1.01, 8.296, 11.85], [3.431, 4.437, 12.843], [6.054, 8.177, 10.504], [8.515, 4.185, 10.804], [9.252, 5.818, 6.286], [8.962, 2.128, 6.771], [4.005, 6.979, 13.477], [7.736, 2.784, 10.665], [9.746, 4.379, 5.642], [3.961, 7.389, 9.0], [6.796, 8.162, 7.547], [7.65, 5.815, 6.692], [4.055, 0.388, 8.127], [0.745, 3.134, 7.549], [2.481, 10.074, 10.466], [5.682, 7.335, 22.175], [9.195, 4.921, 19.98], [5.556, 1.042, 18.376], [9.213, 6.463, 18.561], [5.682, 3.451, 23.648], [7.399, 9.057, 19.619], [3.932, 4.747, 23.278], [2.086, 0.993, 18.055], [2.182, 3.452, 23.65], [7.433, 9.998, 23.276], [10.932, 0.968, 21.89], [7.432, 3.497, 21.694], [3.773, 7.555, 18.034], [5.685, 8.703, 23.646], [5.682, 0.643, 23.7], [2.215, 2.322, 19.914], [3.93, 3.496, 21.693], [2.018, 6.342, 18.053], [3.932, 9.998, 23.276], [6.065, 7.581, 16.481], [7.43, 4.747, 23.278], [10.893, 3.734, 19.552], [5.64, 10.157, 19.873], [2.105, 4.897, 19.691], [3.932, 0.969, 21.886], [7.251, 10.47, 17.916], [9.18, 7.333, 22.176], [10.936, 8.748, 21.689], [3.98, 2.534, 17.858], [9.126, 10.185, 19.787], [10.932, 9.995, 23.277], [0.44, 2.432, 17.933], [3.933, 6.22, 21.889], [6.119, 9.957, 15.357], [5.696, 2.353, 19.938], [2.182, 7.333, 22.174], [10.904, 7.665, 18.145], [7.767, 2.788, 18.068], [2.175, 10.144, 19.626], [9.183, 8.702, 23.647], [9.182, 0.644, 23.705], [7.372, 4.01, 19.662], [9.268, 2.328, 20.02], [7.458, 5.534, 18.251], [10.933, 3.495, 21.696], [9.23, 1.121, 18.358], [0.446, 9.042, 19.584], [3.778, 3.765, 19.609], [3.784, 4.888, 17.778], [5.683, 2.084, 22.175], [3.933, 8.746, 21.691], [2.182, 5.893, 23.701], [5.682, 5.893, 23.702], [5.523, 6.313, 18.004], [2.182, 2.083, 22.177], [9.184, 3.453, 23.65], [9.172, 7.656, 20.143], [5.516, 4.881, 19.678], [9.178, 5.893, 23.704], [7.431, 6.219, 21.888], [2.176, 7.665, 20.055], [7.436, 8.748, 21.69], [2.182, 8.702, 23.645], [7.435, 0.971, 21.888], [2.183, 0.643, 23.703], [3.891, 8.928, 19.562], [10.931, 4.747, 23.28], [3.992, 10.379, 17.986], [5.746, 7.611, 19.832], [7.997, 8.08, 17.968], [9.184, 2.085, 22.179], [10.93, 6.22, 21.89], [10.849, 4.224, 15.578], [10.834, 10.429, 17.955], [8.704, 9.196, 15.609], [6.682, 9.943, 13.756], [3.639, 8.544, 15.517], [10.529, 1.059, 14.443], [9.167, 10.748, 15.066], [0.575, 3.104, 11.795], [8.364, 10.627, 13.419], [1.938, 6.283, 16.155], [10.689, 5.11, 17.964], [2.056, 2.493, 13.746], [2.345, 0.665, 16.054], [1.709, 0.879, 14.481], [6.901, 5.998, 14.547], [9.436, 4.961, 13.121], [4.602, 2.187, 13.243], [7.22, 9.025, 16.536]]}, "run_times": ["melt and quench of 2 cells with the learned potential PET-MAD, 64 runs (162 atoms): 2,515 to 5,271 s each on 4 vCPUs (AMD EPYC, Intel Xeon).", "r²SCAN relaxation, 128 runs (162 atoms): 84 to 915 s each on 16 vCPUs (AMD EPYC, Intel Xeon).", "HSE06 single point, 4 runs (162 atoms): 379 to 1,149 s each on 16 vCPUs (AMD EPYC, Intel Xeon)."]}